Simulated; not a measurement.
{"fragment": "AlH3(N(CH3)3)", "formula": "AlC3H12N", "covered_by": "Br*, 6 in the cell, or 5.3 a nm²", "face": "Mo(110)", "about": "Part of a network of reactions for the thermal atomic layer deposition of Mo on itself. The slab was cut from the crystal at rev-vdW-DF2's lattice (a = 3.149 Å), and is 6.7 Å thick, with its lowest 50% of atoms held. In rev-vdW-DF2's tests of this slab with Cl, CO and an adatom, a finer k-mesh than the energies' moved an energy of adsorption by up to 0.03 eV (1.5%), a wider cell (where the site was the same) by 0.02 eV (0.8%), and more held layers by 0.02 eV (0.9%), where the percentages are of those energies' mean size. ", "method": "Plane-wave PAW DFT in our DFT code. rev-vdW-DF2 made the structures and vibrations, from starts that learned potentials proposed, and r²SCAN+rVV10, optB88-vdW and RPBE are single points on those structures. optB88-vdW is close kin to rev-vdW-DF2, so their agreement shows little. RPBE has no dispersion, so it binds large fragments too weakly, to the slab and to each other. A star marks what is adsorbed. Energies are electronic, with no zero-point energy unless they say so. PET-MAD ran with D3 dispersion. The slab is Mo64, with its lowest 32 atoms held, in a cell of 1.12 nm² by 25 Å, with a dipole correction. Its k-mesh is 2×2 shifted for structures and 3×3 for energies, which are extrapolated from a Gaussian smearing of 0.2 eV. Each energy had a search for lower electronic states. rev-vdW-DF2's also tested for a magnet, and the other methods have spin only where it found one. In a bond or a structure the slab's atoms are marked (s) and the layer's (l), and z is from the slab's highest atom under the layer alone. Atoms count as bonded within 1.22 times the sum of their covalent radii plus 0.1 Å, and hollows of different stacking aren't told apart. Wavenumbers are with the slab held still, so by the reduced mass the stretch of a bond to one of its atoms is too low, by up to about half where that atom is much the lighter. The layer is held still too, so the stretch of a heavy atom's bond to one of its light atoms can be several times too low. The layer's copies are spectators, and whatever the equation names is added to them. Every structure has that same count, which stay whole on the slab but are arranged anew, and its energy is taken against the layer alone, as its own search arranged it, which needn't be the lowest way. What is added can squeeze the spectators into the rest of a small cell, which can cost more than on a wide face at this coverage. Only a metal atom that is added, bare or in a complex, may bond to spectators, and not if one of its ligands is their like. Any other bond to one counts as another species, and so as another step. Whether such a layer would form, or last at a process's temperature, isn't tested here.", "the_layer_alone_in_rev-vdW-DF2": {"copies_by_their_bonds": {"Br to 3 Mo": 6}}, "known_errors": ["Against 9 binding energies of H, O and small molecules on Ru, Rh and Ir, derived from measurements, the mean absolute error was 0.33 eV (29% of the mean size) in rev-vdW-DF2, 0.49 (43%) in r²SCAN+rVV10, 0.33 (29%) in optB88-vdW and 0.29 (25%) in RPBE. In rev-vdW-DF2, all of them were too strong. RPBE's error is mostly that of NH₃ and two alkanes, which it binds too weakly or not at all. In rev-vdW-DF2, 7 differences between them of over 0.2 eV (0.61 on average) were 25% off, and 100% had the right sign. So rev-vdW-DF2 missed our pass mark (0.2 eV and 25%, with differences under 50% off and 85% right in sign). Trends between faces are barely tested. No measured case had a halogen, a precursor or a large ligand, or was on Mo or a compound.", "In all 26 whole reactions that were checked against tabulated enthalpies (of metal halides, carbonyls and RuO₄), all four methods put the way from the gaseous precursor to the film too far uphill, by a mean 1.6 to 1.9 eV a molecule (47% to 57% of the mean size). Their spread doesn't show this error, and how it's shared among the steps is unknown.", "That check is of clean faces. Among spectators only two values were checked, water's binding among O on Ru and CO's barrier to burning among O on Rh (with 0.44 of a layer, against the measured 0.5), and the mean absolute error was 0.18 eV (20% of the mean size) in rev-vdW-DF2, 0.33 (37%) in r²SCAN+rVV10, 0.18 (21%) in optB88-vdW and 0.27 (30%) in RPBE. These are too few for a pass.", "A lower arrangement may exist. A fragment that is no step's reactant has seldom had such a start.", "Of 161 random states and tops on covered faces, a search twice as long from another seed found one lower by over 0.1 eV for 29 (18%), by 1.12 eV at most, and only a higher one for 25. It found one for 1 of the 2 that had none.", "In 14 random cases with no spin in the narrower cells, VASP's r²SCAN+rVV10 gave the saddles' heights over their two ends within 0.008 eV of this program's on average (1.0% of their mean size), and 0.04 eV at worst."], "search": "The learned potential PET-MAD relaxed 56 starts, and then 32 changes to the lowest. The starts brought the free molecule down onto the layer or into a hole in it, or took its poses from the clean face, so a lower form may lie behind a barrier. Some were set aside, as it broke up (7 starts). Another learned potential relaxed the lowest again. DFT relaxed 2 of the proposed structures.", "reaction": "AlH3(N(CH3)3)(g) → AlH3(N(CH3)3)*", "its_energy_eV": {"covered": {"rev-vdW-DF2": -2.87, "r²SCAN+rVV10": -3.27, "optB88-vdW": -2.79, "RPBE": -1.53, "range": "1.74 eV, 67% of their mean size (0.48 eV without RPBE)", "signs": "agree"}, "clean": {"rev-vdW-DF2": -3.54, "r²SCAN+rVV10": -3.95, "optB88-vdW": -3.43, "RPBE": -2.6}}, "rise_from_the_clean_face_eV": {"rev-vdW-DF2": 0.67, "r²SCAN+rVV10": 0.68, "optB88-vdW": 0.63, "RPBE": 1.07, "range": "0.44 eV, 58% of their mean size (0.05 eV without RPBE)", "signs": "agree"}, "entrance": "PET-MAD pressed the molecule through the layer onto the slab and lifted it off in several ways, and DFT relaxed only the highest point of the lowest one or two, with the height of its centre held and springs that keep its bonds from stretching far, which can raise it. A point whose layer then moved by over 0.8 Å is passed over, so the easiest way in may be lower. It lay 3.9 Å from the slab, and at -0.37 eV against the free molecule in rev-vdW-DF2. So no clear barrier over the gas was seen, but the potential may hide one further in.", "in_rev-vdW-DF2": {"bonded": "Al to 3 Mo; H to 1 Mo (×3)", "bonded_on_the_clean_face": "Al to 3 Mo; H to 1 Mo (×3)", "bonds_to_the_slab_Å": {"Al1–Mo(s)": [2.6, 2.61, 2.65], "H15–Mo(s)": [1.86], "H16–Mo(s)": [1.86], "H17–Mo(s)": [1.86]}, "own_bonds_Å": {"Al1–N6": 2.02, "C2–N6": 1.49, "N6–C7": 1.49, "N6–C11": 1.49, "Al1–H15": 1.77, "Al1–H16": 1.78, "Al1–H17": 1.77}, "bader_charge_e": 0.07, "bader_charges_e": {"Al1": 1.94, "C2": 0.28, "N6": -1.14, "C7": 0.28, "C11": 0.28}, "work_function_eV": {"the_layer_alone": 4.43, "with_it": 3.09}, "wavenumbers_cm-1": "33 66 71 140 152 175 244 253 286 291 303 342 389 394 414 415 532 553 804 978 979 1036 1083 1086 1092 1180 1196 1224 1225 1227 1374 1390 1394 1401 1416 1425 1431 1433 1433 1453 1455 1462 2930 2931 2935 3015 3016 3018 3044 3045 3047", "to_the_nearest_spectators_Å": ["H14–Br(l) 2.96", "H3–Br(l) 3.02", "H9–Br(l) 3.04"], "structure_Å": "Al1 0.00 0.00 1.90; C2 1.09 -0.92 4.40; H3 2.06 -0.55 4.04; H4 1.10 -0.95 5.50; H5 0.93 -1.93 4.00; N6 0.01 -0.02 3.92; C7 -1.30 -0.51 4.42; H8 -1.48 -1.52 4.02; H9 -2.09 0.16 4.06; H10 -1.30 -0.54 5.52; C11 0.25 1.36 4.43; H12 1.21 1.73 4.05; H13 0.27 1.35 5.54; H14 -0.55 2.02 4.08; H15 1.46 0.99 1.80; H16 -1.45 1.03 1.78; H17 -0.48 -1.70 1.80; Mo(s) 1.42 0.96 -0.06; Mo(s) -1.43 1.01 -0.08; Mo(s) -0.43 -1.66 -0.06; Br(l) -0.68 4.22 2.10; Br(l) 3.42 -2.42 2.09; Br(l) -4.22 -0.77 2.10"}, "doubts": ["Some of these results are doubtful; see the notes after them."], "notes_on_the_results": {"doubts": ["On PET-MAD 7 of 56 starts of AlH3(N(CH3)3)* broke up, so it may split where it reaches the slab, as most of those starts put it in a ready hole in the layer. Its state is only the lowest that stayed whole.", "In rev-vdW-DF2 1 of 3 starts of AlH3(N(CH3)3)* on the clean face didn't stay as they were. The lowest of those became AlH2(N(CH3)3)* + H*, 0.11 eV above the given state, which may be short-lived.", "On PET-MAD 71 of 112 starts of AlH3(N(CH3)3)* on the clean face broke up, so it may split as it lands. Its state is only the lowest that stayed whole."]}, "run_times": ["a search for a fragment's layers with the learned potential PET-MAD (78 atoms): 1,186 s on 16 vCPUs (AMD EPYC).", "anneals by molecular dynamics, and relaxations with a learned potential, and not DFT (70 atoms): 137 s on one shared H100.", "relaxations with a learned potential, and not DFT, 2 runs (70 to 87 atoms): 1 to 3 s each on one shared H100.", "rev-vdW-DF2 relaxation of a slab in our DFT code, 7 runs (70 to 87 atoms): 35 to 274 s each on 16 vCPUs (AMD EPYC).", "rev-vdW-DF2 single point on a slab in our DFT code, with a search for lower electronic states, 7 runs (70 to 87 atoms): 18 to 1,482 s each on 16 vCPUs (AMD EPYC, Intel Xeon).", "a search for a fragment's poses with the learned potential PET-MAD (81 atoms): 736 s on 16 vCPUs (Intel Xeon).", "a search for a fragment's poses among spectators with the learned potential PET-MAD (87 atoms): 525 s on 16 vCPUs (Intel Xeon).", "r²SCAN+rVV10 single point on a slab in our DFT code, with a search for lower electronic states, 4 runs (70 to 87 atoms): 139 to 422 s each on 16 vCPUs (AMD EPYC, Intel Xeon).", "optB88-vdW single point on a slab in our DFT code, with a search for lower electronic states, 4 runs (70 to 87 atoms): 40 to 72 s each on 16 vCPUs (AMD EPYC, Intel Xeon).", "RPBE single point on a slab in our DFT code, with a search for lower electronic states, 4 runs (70 to 87 atoms): 38 to 63 s each on 16 vCPUs (AMD EPYC, Intel Xeon).", "rev-vdW-DF2 force constants of an adsorbate by finite differences in our DFT code, 3 runs (87 atoms): 648 to 1,000 s each on 16 vCPUs (AMD EPYC, Intel Xeon).", "rev-vdW-DF2 relaxation with a molecule's height held in our DFT code, with the learned potential PET-MAD choosing the steps, 2 runs (87 atoms): 81 to 216 s each on 16 vCPUs (AMD EPYC)."]}